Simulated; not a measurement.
{"film": "amorphous HfAl₂O₅", "gas": "Kr", "method": "Plane-wave PAW DFT in VASP 6.6.1, at Γ, in fixed periodic cells with one neutral molecule or atom of the gas. The learned potential PET-MAD-S 1.6, with D3, proposed the sites and paths, and chose the optimiser's steps. Any structure here was then relaxed on r²SCAN+rVV10's own forces, with a cutoff of 400 eV and VASP's standard PAW datasets for most non-metals. Those settings also gave the vibrations, and leave multiple bonds such as N₂'s about 1% too long. Energies are single points at those structures, with more accurate datasets and a cutoff of 600 eV, in r²SCAN+rVV10, rev-vdW-DF2, PBE0-D3(BJ) and r²SCAN. The last lacks long-range dispersion, and any of them may prefer another site or path than the first's. Spin is assumed to be absent. Energies have no zero-point or thermal term, unless they say so.", "cells": "The film is modelled by 6 periodic cells, with no surface, which were chosen from 8 for a low energy and a wide gap. First the learned potential PET-MAD-S 1.6 quenched them from the melt at a median of about 70 K/ps, with springs to keep hot anions from pairing. r²SCAN, in an earlier build of our DFT code, then aged each by keeping whichever of over 100 local disturbances lowered it, and r²SCAN+rVV10 relaxed it to zero stress. This case tried 5 of them, with their atoms relaxed again in VASP.", "check_against_measurements": "This case has no verdict of its own. r²SCAN+rVV10's medians, with zero-point energy, were compared with measurements by marks that were set beforehand. For He, Ne, H₂, O₂, Ar and N₂ in plain, melt-quenched amorphous SiO₂ they're 0.07 eV from silica glass's heats of solution on average, and five bind too strongly. That passes the mark of 0.1 eV, but is 64% of their mean size, so it shows little more than that they're small. SiO₂ of ordinary density that was built by bond switching does the same.", "known_errors": "These are in r²SCAN+rVV10, with percentages of the values' mean size. A case's cells scatter by 0.12 eV (33%) on average, as a standard deviation, so a median of five is itself rough. In cells of 22 films, nearly all of light elements, eight k-points, relaxing at the final settings, or single points in a second code (our DFT code) each moved the value by at most 0.006 eV (under 2%) on average, as did eight copies of the cell with one molecule, in the learned potential. A harder search from another seed found a site more than 0.05 eV lower in 1 of 30 cells, by 0.38 eV (57% of that one).", "film_alone": {"atoms_in_a_cell": {"Al": 28, "Hf": 14, "O": 70}, "density_g_per_cm3": 5.81, "median_gap_at_Γ_eV": {"r²SCAN+rVV10": 4.54, "rev-vdW-DF2": 3.98, "PBE0-D3(BJ)": 6.43, "r²SCAN": 4.63}}, "definitions": "A cell's energy of solution is that of moving one molecule or atom from the vacuum to the lowest site found in that cell, and is negative where it binds. The gas has to stay whole, with no new covalent bond, though it may bind to a metal's ion, and H₂O, NH₃, HF and H₂ to any cation. The potential relaxed it from dozens of starts in each cell, and r²SCAN+rVV10 from the lowest few of those. A real film also has rare sites that cells so small lack, which could hold the first of a gas more tightly. The gas's vibrations are harmonic, with the film held. One whose force constant is negative or under 0.05 eV/Å² is listed as soft, and is raised to that wherever it's used. The film's strain energy is that of its atoms as they stand, with the gas taken away, minus the relaxed film's. Two of the film's atoms count as bonded up to 0.33 Å beyond their covalent radii's sum, but not a metal to a metal, Si or Ge, nor two cations that only share an edge. A bond is listed as broken or made only if their distance also changes by more than 0.5 Å.", "cells_with_a_value": 5, "median_energy_of_solution_eV": {"r²SCAN+rVV10": 1.73, "rev-vdW-DF2": 1.94, "PBE0-D3(BJ)": 1.65, "r²SCAN": 2.12}, "methods_with_dispersion_agree": {"on_the_sign": true, "spread_eV": 0.29, "as_a_percent_of_r²SCAN+rVV10's": 17}, "r²SCAN+rVV10's_median_with_the_gas's_zero-point_energy_eV": 1.76, "by_cell": {"cell 1": {"energy_above_the_free_gas_eV": {"r²SCAN+rVV10": 2.54, "rev-vdW-DF2": 2.68, "PBE0-D3(BJ)": 2.56, "r²SCAN": 2.96}, "r²SCAN+rVV10": {"zero-point_energy_above_the_free_gas's_eV": 0.03, "gas's_wavenumbers_per_cm": [130, 150, 190], "nearest_contacts_Å": "Kr···O 2.63, Kr···O 2.76, Kr···Hf 2.80, Kr···O 2.81, Kr···O 2.83, Kr···Hf 2.94", "gas's_Bader_charge": 0.03, "from_its_centre_to_the_untouched_film's_nearest_atom_Å": 0.72, "film's_largest_move_Å": "O 2.06", "film's_strain_energy_eV": 1.39, "film's_bonds_changed": {"broken": {"Al–O": 2, "Hf–O": 1}, "made": {"Al–O": 3, "Hf–O": 4}}, "film's_atoms_within_4_Å_of_that_centre": "O -2.04 0.96 1.35; O 0.56 -0.16 -2.70; Hf -0.90 -1.61 -2.11; O 2.55 1.19 0.04; O -0.04 -1.28 2.53; Hf 0.56 -2.68 1.07; Hf 1.55 1.66 -1.89; O -2.48 -0.67 -1.52; O -0.19 2.92 0.72; O 0.82 1.41 2.54; O 0.82 -2.63 -1.25; O -1.28 -2.75 -0.08; O -0.39 2.36 -1.92; O 2.38 -1.87 0.54; Al -0.89 2.03 2.20; Hf 1.90 2.80 1.13; Al 0.91 -0.13 3.47; Al -1.34 3.29 -0.81; Al -2.57 -0.14 2.76; O -2.60 -1.92 2.29"}}, "cell 2": {"energy_above_the_free_gas_eV": {"r²SCAN+rVV10": 1.42, "rev-vdW-DF2": 1.49, "PBE0-D3(BJ)": 1.45, "r²SCAN": 1.85}, "r²SCAN+rVV10": {"zero-point_energy_above_the_free_gas's_eV": 0.03, "gas's_wavenumbers_per_cm": [80, 140, 180], "nearest_contacts_Å": "Kr···O 2.70, Kr···Hf 2.85, Kr···O 2.87, Kr···O 2.90, Kr···O 2.92, Kr···Hf 2.96", "gas's_Bader_charge": 0.02, "from_its_centre_to_the_untouched_film's_nearest_atom_Å": 0.84, "film's_largest_move_Å": "O 2.82", "film's_strain_energy_eV": 0.77, "part_of_that_which_stays_once_the_film_is_relaxed_without_the_gas_eV": 0.43, "film's_bonds_changed": {"broken": {"Al–O": 3, "Hf–O": 3}, "made": {"Al–O": 5, "Hf–O": 3}}, "film's_atoms_within_4_Å_of_that_centre": "O 0.37 -0.81 -2.55; Hf -1.57 0.03 -2.38; O 0.50 -0.13 2.82; O -1.86 -0.79 2.07; O -2.48 1.34 0.74; Hf -1.17 1.09 2.49; O 2.19 1.60 1.39; O 2.77 0.36 -1.23; O 2.06 -2.25 -0.26; O -0.48 2.77 1.30; O -1.15 2.09 -2.05; Al 2.19 0.23 2.49; O 0.39 -2.83 1.80; O -3.05 -0.91 -1.20; O -0.96 -3.10 -1.11; Al 2.89 1.83 -0.26; Al -0.47 -1.75 3.00; Hf 0.85 -2.89 -1.83; Al 1.99 0.08 -2.99; Al 3.33 -1.31 -1.05; Al -2.10 3.04 0.62; O 1.85 3.28 -0.46; O 3.08 -1.20 1.95; Al 2.22 -2.82 1.46; Al 1.25 3.42 1.37; Hf -3.93 0.09 0.25; O 1.58 1.87 -3.11"}}, "cell 3": {"energy_above_the_free_gas_eV": {"r²SCAN+rVV10": 2.75, "rev-vdW-DF2": 2.9, "PBE0-D3(BJ)": 2.58, "r²SCAN": 3.16}, "r²SCAN+rVV10": {"zero-point_energy_above_the_free_gas's_eV": 0.03, "gas's_wavenumbers_per_cm": [140, 170, 200], "nearest_contacts_Å": "Kr···O 2.62, Kr···O 2.70, Kr···Hf 2.76, Kr···O 2.80, Kr···O 2.81, Kr···O 2.81", "gas's_Bader_charge": -0.01, "from_its_centre_to_the_untouched_film's_nearest_atom_Å": 2.09, "film's_largest_move_Å": "O 0.75", "film's_strain_energy_eV": 0.86, "film's_bonds_changed": {"broken": {"Al–O": 1, "Hf–O": 1}}, "film's_atoms_within_4_Å_of_that_centre": "O -0.66 -1.94 -1.64; O -1.55 0.90 2.02; Hf 1.21 2.48 -0.09; O 0.41 2.01 -1.90; O 2.58 0.92 0.64; O 1.37 -1.26 2.11; Al -1.92 -2.03 -0.38; O 2.28 -1.75 -0.54; O -0.86 2.80 -0.03; O 1.69 -0.18 -2.40; O -1.65 -2.02 1.48; O -2.89 -0.54 -0.61; Al 1.15 -1.91 -2.10; O 0.83 2.27 1.93; Al -0.26 -1.76 2.61; Al -1.38 2.31 -1.68; Al -0.11 1.11 3.05; Hf -3.05 0.95 0.88; Al 2.73 0.09 2.22; Al 2.40 -2.38 1.14; Hf 3.40 0.01 -1.26; Al 0.87 1.08 -3.38; O -1.90 1.16 -2.94; O -3.16 1.99 -0.98; O 3.05 2.22 -1.14; O -0.48 -0.54 3.89"}}, "cell 4": {"energy_above_the_free_gas_eV": {"r²SCAN+rVV10": 1.73, "rev-vdW-DF2": 1.94, "PBE0-D3(BJ)": 1.65, "r²SCAN": 2.12}, "r²SCAN+rVV10": {"zero-point_energy_above_the_free_gas's_eV": 0.03, "gas's_wavenumbers_per_cm": [100, 130, 200], "nearest_contacts_Å": "Kr···Al 2.62, Kr···O 2.67, Kr···Hf 2.75, Kr···O 2.77, Kr···O 2.79, Kr···O 2.82", "gas's_Bader_charge": 0.0, "from_its_centre_to_the_untouched_film's_nearest_atom_Å": 0.64, "film's_largest_move_Å": "O 2.81", "film's_strain_energy_eV": 0.67, "part_of_that_which_stays_once_the_film_is_relaxed_without_the_gas_eV": 0.14, "film's_bonds_changed": {"broken": {"Al–O": 2, "Hf–O": 1}, "made": {"Al–O": 2, "Hf–O": 2}}, "film's_atoms_within_4_Å_of_that_centre": "Al 1.66 1.99 -0.39; O 0.56 -2.45 -0.90; Hf -1.93 1.92 -0.41; O 2.41 -0.75 1.15; O -0.08 2.79 -0.13; O -2.82 0.12 0.17; Al 2.13 -2.00 -0.13; O 0.78 0.50 2.79; O 2.39 -0.97 -1.64; O -2.05 0.70 -2.21; Hf -2.33 -1.11 1.80; O -1.75 0.75 2.56; Al 0.92 -1.74 -2.51; O 0.32 -0.23 -3.21; O -1.76 -2.68 0.49; O -0.56 -1.75 2.69; O 1.84 1.70 -2.15; O 1.95 2.51 1.44; Hf 1.51 -1.50 2.91; O 3.41 1.31 -0.20; O 1.67 -3.05 1.35; Al -0.44 -3.80 -0.28; Al -0.42 1.42 3.69"}}, "cell 5": {"energy_above_the_free_gas_eV": {"r²SCAN+rVV10": 1.62, "rev-vdW-DF2": 1.77, "PBE0-D3(BJ)": 1.59, "r²SCAN": 2.01}, "r²SCAN+rVV10": {"zero-point_energy_above_the_free_gas's_eV": 0.02, "gas's_wavenumbers_per_cm": [80, 150, 160], "nearest_contacts_Å": "Kr···O 2.75, Kr···O 2.79, Kr···O 2.80, Kr···O 2.90, Kr···O 2.94, Kr···O 2.99", "gas's_Bader_charge": 0.0, "from_its_centre_to_the_untouched_film's_nearest_atom_Å": 2.19, "film's_largest_move_Å": "O 0.58", "film's_strain_energy_eV": 0.69, "film's_bonds_changed": "none", "film's_atoms_within_4_Å_of_that_centre": "O 1.51 2.27 0.35; O -2.44 1.11 0.77; O 2.21 -1.37 -1.03; O 0.72 -2.28 1.64; O -0.47 -1.86 -2.23; O -1.97 -2.22 0.37; O 1.29 1.44 -2.33; Al -2.87 -0.73 0.88; Hf 1.72 1.60 2.10; Al 1.92 -2.52 0.25; O -0.26 1.86 2.63; O -1.02 2.59 -1.66; O -2.10 -0.54 2.51; Al -2.39 2.23 -0.62; Al -1.89 1.19 2.48; Hf 1.44 -1.38 -2.78; Al -0.92 -2.88 1.68; Hf 0.92 3.40 -1.09; O 1.43 -0.08 3.45; O 0.74 -3.75 -0.60; O 3.46 0.61 1.84; Hf -1.36 -3.49 -1.38"}}}, "notes_on_the_results": {"doubts": ["At cell 1's lowest site, the film has settled 0.05 eV below its first form, even with the gas taken out, so that energy counts from the settled film."]}, "run_times": ["r²SCAN+rVV10 relaxation and vibrations of the free gas, in VASP (1 atoms): 47 s on 16 vCPUs (AMD EPYC).", "single points in r²SCAN+rVV10, then rev-vdW-DF2, then r²SCAN, then PBE0-D3(BJ), in VASP, 17 runs (1 to 113 atoms): 177 to 2,738 s each on 16 vCPUs (AMD EPYC, Intel Xeon).", "r²SCAN+rVV10 relaxation of the film alone, in VASP, 15 runs (112 atoms): 220 to 1,830 s each on 16 vCPUs (AMD EPYC, Intel Xeon).", "the search for sites and paths with the learned potential PET-MAD-S 1.6, 5 runs (113 atoms): 7,816 to 11,850 s each on 16 vCPUs (AMD EPYC, Intel Xeon).", "r²SCAN+rVV10 relaxation of the gas at a site, in VASP, 12 runs (113 atoms): 179 to 1,563 s each on 16 vCPUs (AMD EPYC).", "r²SCAN+rVV10 search for the saddle at a top, in VASP, 50 runs (113 atoms): 319 to 3,342 s each on 16 vCPUs (AMD EPYC, Intel Xeon).", "r²SCAN+rVV10 relaxations from both sides of the highest top, in VASP, 5 runs (113 atoms): 1,663 to 2,614 s each on 16 vCPUs (AMD EPYC).", "single points in r²SCAN+rVV10, in VASP, 10 runs (112 atoms): 269 to 484 s each on 16 vCPUs (AMD EPYC, Intel Xeon).", "r²SCAN+rVV10 vibrations of the gas in the held film, in VASP, 10 runs (113 atoms): 434 to 1,000 s each on 16 vCPUs (AMD EPYC, Intel Xeon)."]}